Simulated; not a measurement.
{"formula": "In4AsP3", "space_group": "P-43m", "property": "spin–orbit splittings at the band edges", "method": {"name": "r²SCAN with spin–orbit coupling", "program": "dft", "known_error": "In our tests on 11 semiconductors with no atom heavier than tellurium, r²SCAN's split-off energies were typically 5% under the measured ones (in Carrier and Wei, arXiv:cond-mat/0403409), while its gaps are usually too narrow, and its spin splittings have had only one test against measurement (Sakano et al., arXiv:1205.3005)."}, "notes": ["The bands, and so the gap, were made self-consistent with spin–orbit coupling, with no atom moved."], "caution": "The crystal's structure or ground state is in some doubt; see the notes after the results.", "values": {"r²SCAN_gap_without_the_coupling_eV": 0.84, "r²SCAN_gap_with_the_coupling_eV": 0.79, "valence_top_at": "Γ", "conduction_bottom_at": "Γ", "valence_split_off_energy_eV": 0.16, "valence_spin_splitting_meV": 0, "conduction_spin_splitting_meV": 0, "conduction_spin_splitting_coefficient_α_eV_Å": "under 0.05"}, "structure": {"cell": {"a": 5.934}, "sites": [["In", "4e", 0.2539, 0.2539, 0.2539], ["As", "1a", 0, 0, 0], ["P", "3c", 0, 0.5, 0.5]], "relaxed_in": "r²SCAN+rVV10", "starting_structure": "an ordered model of a disordered alloy, made by putting other elements into a structure from the Materials Project or the Crystallography Open Database and relaxing it with the learned potential PET-OMat"}, "ground_state": {"method": "r²SCAN+rVV10", "program": "dft", "energy_above_hull_meV_per_atom": 4, "magnetic_order": "none"}, "notes_on_the_results": {"notes": ["Without the coupling, the valence edge at Γ is a threefold level. With it, the edge there is fourfold, counting spins, and a twofold level lies 161 meV lower, which is the split-off energy.", "Without the coupling, the conduction edge isn't a threefold level that lies clear of the other bands, so it gets no split-off energy.", "Spins at the valence edge: the band's two branches lie within 1 meV of each other. At Γ the level is fourfold, or nearly, so no one linear coefficient describes it.", "Spins at the conduction edge: the band's two branches lie within 1 meV of each other. Near Γ they have no splitting that is linear in k, or one with a coefficient under 0.05 eV Å.", "The remaining notes are on the crystal's structure and ground state.", "At its size, the gap in r²SCAN+rVV10 is typically 20 to 40% too narrow, by our tests, and can be under half the real one."]}, "run_times": {"this_property": ["r²SCAN single point, 2 runs (8 atoms): 5 s (54 k-points) and 9 s (256 k-points) on 4 vCPUs (AMD EPYC).", "r²SCAN single point with band energies, 2 runs (8 atoms, 108 k-points): 7 s (bands at 3 k-points) and 14 s (bands at 51 k-points) on 4 vCPUs (AMD EPYC).", "r²SCAN+SOC single point with band energies (8 atoms, 5×5×5 k-mesh, with a search for the band edges over many further k-points): 14 s on 16 vCPUs (AMD EPYC).", "Together these used 6.1 vCPU-minutes."]}}